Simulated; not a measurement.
{"formula": "Y6Sc2Al", "space_group": "P4_2/mnm", "property": "Bader charges", "method": {"name": "r²SCAN, with Bader's analysis of the density", "program": "our DFT code", "known_error": "In our tests on over 100 crystals, our DFT code's and VASP's mean charges of an element differed by 0.01 e in the median, and by about 0.3 e at most, in perchlorates, where our DFT code's match a calculation with all the electrons."}, "notes": ["Sites are numbered by element in the order of the structure's list, and are given only where an element's atoms differ by 0.05 e or more.", "A Bader charge is not an oxidation state: in a salt it's usually smaller, and in an alloy it also counts how the atoms share the space.", "Our own script averages the atoms' charges, and gives any maximum of the density on a bond between two like atoms of a non-metal or metalloid to those atoms.", "Electrons between the atoms, as in an electride, count as an atom's unless the density has a maximum there.", "The remaining notes are on the crystal's structure and ground state.", "r²SCAN can give a metal moments that are too large, or that the real one lacks, and can choose the wrong order."], "values": {"mean_charges_e": {"Y": 0.75, "Sc": -0.91, "Al": -2.66}, "charges_of_unlike_sites_e": {"Y1": 0.82, "Y2": 0.71}, "mean_basin_volumes_Å3": {"Y": 25.4, "Sc": 35.5, "Al": 42.1}}, "structure": {"cell": {"a": 9.998, "c": 5.309}, "sites": [["Y", "4f", 0.379, 0.379, 0], ["Y", "8i", 0.0385, 0.3109, 0], ["Sc", "4g", 0.2864, 0.7136, 0], ["Al", "2a", 0, 0, 0]], "relaxed_in": "r²SCAN", "starting_structure": "a calculated one from the Alexandria database"}, "ground_state": {"method": "r²SCAN", "program": "our DFT code", "energy_above_hull_meV_per_atom": 87, "magnetic_order": "antiferromagnetic"}, "run_times": {"this_property": ["Our DFT code, r²SCAN single point with Bader charges (18 atoms, 180 k-points, spin-polarised): 89 s on 16 vCPUs (AMD EPYC)."]}}